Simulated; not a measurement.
{"formula": "EuO", "space_group": "Fm-3m", "property": "plasma frequency and Fermi velocity", "method": {"name": "r²SCAN", "program": "The DFT code and BoltzTraP2 26.3.1", "known_error": "In our tests on 28 metals, its plasma frequencies missed the measured ones by 13% in the median and were mostly too high, most of all in the magnets Fe and FeSn, at 1.7 and 2.6 times the measured."}, "notes": ["BoltzTraP2 interpolated the bands from 195 irreducible k-points. The sums over the Fermi surface are at 300 K, without spin–orbit coupling. The plasma frequency is Drude's, unscreened. All electrons are taken to have one mean free path λ, which isn't calculated. Correlations that make electrons heavier are left out.", "r²SCAN puts europium's filled 4f states too high, so the real crystal may be a semiconductor, with no Fermi surface.", "These are the figures of the magnetic order that is given, and can change much with that order.", "The remaining notes are on the crystal's structure and ground state.", "r²SCAN can make the volume of a compound of divalent Eu 5% too small.", "Going by its formulas, the lowest mixture of competing phases holds more trivalent Eu than the crystal does. r²SCAN binds that ion too weakly, and so puts the crystal too low against that mixture, by up to about 90 meV per atom.", "r²SCAN can choose the wrong magnetic order in a metal."], "caution": "Some of these results are doubtful; see the notes after them.", "structure": {"cell": {"a": 5.047}, "sites": [["Eu", "4a", 0, 0, 0], ["O", "4b", 0.5, 0.5, 0.5]], "relaxed_in": "r²SCAN", "starting_structure": "a measured one from the Crystallography Open Database"}, "values": {"plasma_frequency_eV": 1.34, "rms_fermi_velocity_1e5_m_per_s": 1.56, "resistivity_times_mean_free_path_1e-16_ohm_m2": 53.9, "spin_polarisation_of_current_percent": 3}, "measured": ["The measured band gap is 0.95 eV, extrapolated to 0 K, by optical absorption, taken here to be of the form with space group Fm-3m (quoted by An et al., arXiv:1012.4026, 2010).", "Another published value of the band gap is 1.12 eV, narrowing to 0.95 eV at 0 K, at 300 K, by optical absorption, taken here to be of the form with space group Fm-3m (quoted by An et al., arXiv:1012.4026, 2010).", "A measured gap includes the effects of vibrations and of spin–orbit coupling, which usually narrow it, and an optical one is lower again by the exciton's binding. Where the gap is indirect, a value that isn't said to be direct or indirect may be the lowest direct gap."], "ground_state": {"method": "r²SCAN", "program": "dft", "energy_above_hull_meV_per_atom": 0, "magnetic_order": "ferromagnetic"}, "notes_on_the_results": {"notes": ["A gap has been measured in this crystal, though the bands that are used here have none. So it may really be no metal, and the results hold only for the calculated state.", "The mean plasma frequency is 0.96 eV for the majority spin and 0.93 eV for the minority spin, which add in squares. In these sums the two spins have 0.42 and 0.04 states per eV and atom, with root-mean-square velocities of 1.16 and 3.84 × 10⁵ m/s. With one relaxation time, the current's spin polarisation is 3%, in favour of the majority spin.", "The remaining notes are on the crystal's structure and ground state.", "Its volume ends 6% smaller than in the measured structure from which it began, which is beyond the usual error.", "r²SCAN puts europium's filled 4f states too high, which often closes a gap, and then makes its magnetic order unreliable. In that functional the crystal's electrons nearly fill whole bands, so the real one may well be a semiconductor."]}, "run_times": {"this_property": ["r²SCAN single point with band energies, 3 runs (2 atoms, 20×20×20 k-mesh, spin-polarised): from 11 s (bands at 320 k-points) to 13 s (bands at 195 k-points) on 4 vCPUs (AMD EPYC), summing to 36 s.", "BoltzTraP2, band interpolation and Boltzmann transport, 2 runs (2 atoms, 8 bands): 19 s (84 irreducible k-points) and 19 s (195 irreducible k-points) on 4 vCPUs (Intel Xeon).", "Together these used 4.9 vCPU-minutes."]}}